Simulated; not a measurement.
{"formula": "Ni3Cu", "space_group": "Pnma", "property": "orbital make-up of the electronic states", "method": {"name": "r²SCAN, with Löwdin's projections of the states", "program": "our DFT code", "known_error": "In our tests on 61 crystals, our DFT code and VASP agreed within 0.05 eV on a centre and 1 point on a share nine times in ten, but another choice of orbitals often changes a share by 10 to 60% of itself, and typically moves a centre by 0.1 eV, or by 0.3 for an early metal's d and 0.7 for a metal's p."}, "notes": ["Our DFT code projects the states on free atoms' orbitals, made orthogonal by Löwdin's method, and our own script averages over energy, so counts and shares are approximate.", "A shell's centre is the mean energy of the middle 80% of its filled states, over all its element's atoms, and its marks are the means around their 10% and 90% points. Its count includes its share of the bonds, so a formally empty shell has one too.", "Energies are from the Fermi level, and states are counted down to −12 eV. A shell may have gaps between its marks, so its centre is a mean and needn't be a level. Weight in a distant band can pull a mark far out, and the centre too.", "Densities of states are of both spins, and are converged to about 5%, except beside narrow peaks and in dips. Those at the Fermi level are averaged over about 0.1 eV, so beside a steep edge they take in its tail.", "The rest of the states lies in shells that aren't named, such as most elements' outer s, or in no orbital, as between the atoms. Most metals' empty p shells aren't projected on, so their neighbours' counts and shares take in part of that weight.", "The remaining notes are on the crystal's structure and ground state.", "r²SCAN can give a metal moments that are too large, or that the real one lacks, and can choose the wrong order."], "caution": "The crystal's structure or ground state is in some doubt; see the notes after the results.", "structure": {"cell": {"a": 4.269, "b": 8.121, "c": 4.949}, "sites": [["Ni", "4c", 0.0841, 0.25, 0.1324], ["Ni", "8d", 0.2465, 0.5017, 0.8769], ["Cu", "4c", 0.0825, 0.25, 0.6279]], "relaxed_in": "r²SCAN", "starting_structure": "a calculated one from the Alexandria database"}, "values": {"filled_shells": {"Ni 3d": {"electrons_per_atom": 8.8, "centre_eV": -2.1, "lower_mark_eV": -4.2, "upper_mark_eV": -0.6}, "Cu 3d": {"electrons_per_atom": 9.7, "centre_eV": -3.03, "lower_mark_eV": -4.5, "upper_mark_eV": -1.3}}, "states_at_the_fermi_level_per_eV_per_atom": 0.98, "mean_states_per_eV_per_atom_in_ranges_from_the_fermi_level": {"−1.5 to 0 eV": 1.93, "−0.3 to 0 eV": 1.28, "0 to 0.3 eV": 1.13, "0 to 1.5 eV": 0.55}, "shares_at_the_fermi_level_percent": {"Ni 3d": 84, "Cu 3d": 6, "the rest": 10}, "states_at_the_fermi_level_per_eV_per_atom_of_its_element": {"Ni 3d": 1.1, "Cu 3d": 0.23}}, "ground_state": {"method": "r²SCAN", "program": "our DFT code", "energy_above_hull_meV_per_atom": 57, "magnetic_order": "ferromagnetic"}, "notes_on_the_results": {"notes": ["Within 1.5 eV of the Fermi level the density of states, per eV and atom and averaged over about 0.1 eV, is highest (3.13) at −0.95 eV. Within 1.5 eV of the Fermi level it is lowest (0.28) at the upper end of that range.", "The remaining notes are on the crystal's structure and ground state.", "Another structure of this formula, one from Alexandria in space group R-3m, lies 31 meV per atom below the crystal."]}, "run_times": {"this_property": ["Our DFT code, r²SCAN single point with density of states (16 atoms, 280 k-points, 1,560-point k-mesh for the density of states, spin-polarised): 2.9 min on 16 vCPUs (Intel Xeon)."]}}